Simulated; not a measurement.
{"defect": "Mo in place of Hf", "place": "10.5 Å from the electrode's outer plane at interface 2, in the monoclinic HfO₂", "stack": "monoclinic HfO₂(010) between Mo(110) electrodes with 5.6 more O per nm²", "series": ["Mo in place of the oxide's cation, in a stack of monoclinic HfO₂(010) between Mo(110) electrodes with 5.6 more O per nm², by its depth", "Impurities in place of the oxide's cation in the middle of the oxide, in a stack of monoclinic HfO₂(010) between Mo(110) electrodes with 5.6 more O per nm², by the element", "Mo in place of the oxide's cation in the middle of the oxide, for monoclinic HfO₂ between electrodes, by the electrode"], "model": "The clean cell has 255 atoms and an area of 107 Å², with sides of 10.6 and 10.2 Å. It repeats the electrode and the oxide with no vacuum, so it's a shorted capacitor with two interfaces, whose outer planes of metal are 21.5 Å apart. The electrode is 5 atomic planes of bcc Mo(110). It's strained by +2.5% and −1.0% in the plane, to fit the oxide, which has r²SCAN's lattice. The oxide has 6 O atoms beyond its formula for each interface. From interface 1 to 2, its planes of 8 cations have 14, 16, 16, 16, 16, 16, 16 and 14 O atoms before, between and after them. The learned potential PET-MAD annealed its faces from 2200 K, with springs that kept the electrode whole and the layers from mixing. r²SCAN took the lowest of 3 such stacks, tried 14 local disturbances on it (none of the last round lowered it by over 0.06 eV), and relaxed its atoms and period. It is one model, and a real interface has many structures.", "method": "Plane-wave PAW DFT, with waves that fade out about a cutoff of 510 eV and end at 561, a shifted 2×2×1 k-mesh and 0.2 eV of Gaussian smearing, extrapolated to none. The meta-GGA r²SCAN and the screened hybrid HSE06 each relaxed all the atoms, and the meta-GGA LAK is a single point on r²SCAN's structures. Each functional's last run had a search for lower electronic states, and a free spin unless a note says otherwise. A hybrid gives the oxide the widest gap of these, and is the least suited to the metal. The learned potential PET-MAD relaxed 14 starts at this site. r²SCAN relaxed 2 of the resulting forms, and then the lowest with its ions moved as for a higher and a lower charge. HSE06 began from r²SCAN's lowest, from any near rival of another charge, and with those moves if a level lay near the Fermi level. Before r²SCAN's lowest form was chosen, another learned potential relaxed 64 distortions of the best so far, which gave no new form to try. The lattice is the clean stack's. Every formation energy includes r²SCAN's step to a 4×4×1 mesh, which is −0.00 eV. The oxide's band edges are its bulk's in the same functional, lined up by the potential at its inner atoms. The cell is neutral, so any charge on the defect comes from the electrodes, whose Fermi level sets it. Every value is for this cell's 9.4 × 10¹³ defects per cm², with no correction to a lone defect. Inside the oxide that density favours smaller charges, lowers a positive defect's levels and raises a negative one's. No value has vibrations or temperature.", "known_errors": "Against 10 measured barriers for electrons, in stacks with stoichiometric interfaces, HSE06 was 1.34 eV off on average (42% of their size), mostly too low. That failed our check, as it did no better between like cases than predicting no change. Against 8 measured barriers for electrons, in stacks with oxidised interfaces, HSE06 was 0.80 eV off on average (25% of their size), mostly too low. That failed our check, as it did no better between like cases than predicting no change. A defect's shift of the barrier had the measured sign in 9 of 9 cases in HSE06, as a median over sites, though 7 of those medians were under 0.1 eV. No formation energy or size of a shift was checked. Where this model's barriers differ from a real gate's, a defect inside the oxide can take another charge there, and its energy differs by about its charge times that. In r²SCAN, doubling the cell's area (at one k-point) lowered the formation energies of charged defects inside the oxide by 0.07 to 0.21 eV in HfO₂ (four cases, averaging 3.5% of their mean size) and by 0.4 to 0.5 eV in SiO₂ (three, 23%). It moved two in amorphous Al₂O₃ by −0.1 and +0.7 eV, the second of which had rebuilt the small cell's glass, and two at an interface by up to 0.06 eV. A harder search, from other random starts, agreed within 0.02 eV in 22 of 23 sampled cases, and lowered one O vacancy in a glass by 1.4 eV (23%). Both used only PET-MAD. Further starts from another learned potential lowered 5 of 50 cases by over 0.1 eV, by a median of 0.4 eV (19%) and up to 4.8, and the method says whether this case had those. No search annealed, so a lower form can still be missed, above all in a glass.", "notes": ["In HSE06 charge 0 is only 0.04 eV higher.", "In LAK charge 0 is only 0.03 eV higher.", "In LAK a level near it lies at the Fermi level and is partly filled, so its charge there isn't a whole one, and depends on the smearing and on this density of defects."], "conventions": "A formation energy exchanges atoms with bcc Mo and hcp Hf. A solid element has its r²SCAN structure and no spin, and a hybrid's energy for a metal is a doubtful zero. Edges and peaks count from the Fermi level, and the near atoms' places from the defect, with z rising through the oxide from interface 1 to 2. The barrier runs from the Fermi level to the oxide's conduction edge, and HSE06's is for its own relaxed stack. The bands' shift fades towards a far electrode because the two are shorted. A peak is one in the density of Kohn–Sham states on the oxide's atoms near the defect, between −5 and +2.8 eV, and isn't a charge transition level. An orbital of both spins that lay wholly on those atoms would count as two states. The defect's charge state counts from the clean site, and is inferred from the count of electrons, the spin and the electrode's gain of Bader electrons, where those agree. Other charge states are given if they were found within 0.7 eV in r²SCAN, or 0.35 in HSE06. The electrode's gain is a tenth to four fifths of the charge, since the oxide's polarisation offsets part of it, and its outer layer can take part.", "the_site_in_the_clean_stack_in_r²SCAN": [{"atom": "Hf161", "bonds_angstrom": ["O 2.04", "O 2.05", "O 2.14", "O 2.14", "O 2.16", "O 2.23", "O 2.25"], "bader_charge": 2.73}], "formation_energy_eV": {"HSE06": 5.67, "LAK": 5.35, "r²SCAN": 5.81}, "inferred_charge_state": {"HSE06": "−1", "LAK": "not clear", "r²SCAN": "0"}, "other_charge_states_found_eV_higher": {"HSE06": {"0": 0.04}, "LAK": {"0": 0.03}}, "electron_barrier_of_the_clean_interface_eV": {"HSE06": 1.55, "LAK": 1.36, "r²SCAN": 1.21}, "agreement_of_the_functionals": {"formation_energy": "the same sign in all, with a spread of 0.46 eV, or 8% of its mean size"}, "relaxed_structure": {"HSE06": {"bonds_angstrom": {"Mo256": {"O153": 2.02, "O164": 2.06, "O177": 2.11, "O145": 2.16, "O175": 2.23, "O149": 2.24}}, "largest_move_of_a_host_atom_angstrom": {"within 5 Å": 0.24, "beyond": 0.07}, "near_atoms_angstrom": {"Mo256": [0.0, 0.0, 0.0], "O153": [0.17, -1.74, -1.0], "O164": [-1.61, -1.0, 0.8], "O177": [1.07, -0.9, 1.58], "O145": [-1.22, 0.97, -1.49], "O175": [-1.08, 1.53, 1.21], "O149": [1.47, 1.0, -1.36], "O171": [1.71, 1.66, 1.25], "Hf156": [-1.59, -2.71, -0.36], "Hf180": [-2.47, 0.11, 2.25], "Hf158": [-2.41, 2.37, -0.33], "Hf139": [0.24, 2.34, -2.46], "O140": [-2.49, -1.64, -1.85], "Hf187": [0.25, 2.35, 2.62], "Hf181": [2.79, 0.14, 2.2], "O155": [-0.69, 3.42, -1.01], "Hf159": [2.86, 2.36, -0.33]}}, "r²SCAN": {"bonds_angstrom": {"Mo256": {"O153": 2.01, "O177": 2.04, "O164": 2.06, "O175": 2.14, "O149": 2.15, "O145": 2.19, "O171": 2.19}}, "largest_move_of_a_host_atom_angstrom": {"within 5 Å": 0.08, "beyond": 0.02}}, "r²SCAN's other form, which is the lowest in LAK": {"bonds_angstrom": {"Mo256": {"O153": 2.01, "O164": 2.07, "O177": 2.09, "O145": 2.16, "O149": 2.22, "O175": 2.23}}, "largest_move_of_a_host_atom_angstrom": {"within 5 Å": 0.2, "beyond": 0.07}}}, "other_minima_without_the_electronic_search": {"HSE06": [{"eV_higher": 0.04, "bonded_to": "seven O", "spin_in_the_oxide_muB": 2.0}], "r²SCAN": [{"eV_higher": 0.07, "bonded_to": "six O", "spin_in_the_oxide_muB": 2.9}]}, "electrons": {"HSE06": {"oxide_edges_nearest_the_defect_in_the_clean_stack_eV": {"valence": -4.07, "conduction": 1.61}, "those_edges_as_the_layer_of_defects_shifts_them_eV": {"valence": -3.73, "conduction": 1.95}, "peaks_that_it_adds_in_that_gap": [{"eV": -1.24, "state": "filled", "states_on_the_near_atoms": 2.2, "mostly_on": ["Mo256"]}], "bader_electrons_gained_by_the_electrode": -0.39, "bader_charges": {"Mo256": 1.98, "O153": -1.31, "O164": -1.32, "O177": -1.33, "O145": -1.38, "O175": -1.39, "O149": -1.39}, "their_changes_from_the_clean_stack": {"O153": 0.05, "O164": 0.05, "O177": 0.03, "O145": 0.03, "O175": 0.02, "O149": 0.02}, "spin_on_the_near_atoms_muB": 2.91, "shift_of_the_oxide's_bands_eV_by_distance_from_that_interface": {"4 Å": 0.15, "7 Å": 0.3, "11 Å": 0.34, "15 Å": 0.24, "17 Å": 0.13}}, "LAK": {"oxide_edges_nearest_the_defect_in_the_clean_stack_eV": {"valence": -3.39, "conduction": 1.41}, "those_edges_as_the_layer_of_defects_shifts_them_eV": {"valence": -3.03, "conduction": 1.78}, "peaks_that_it_adds_in_that_gap": [{"eV": -0.69, "state": "filled", "states_on_the_near_atoms": 1.9, "mostly_on": ["Mo256"]}, {"eV": -0.21, "state": "at the Fermi level", "states_on_the_near_atoms": 1.0, "mostly_on": ["Mo256"]}], "bader_electrons_gained_by_the_electrode": -0.35, "bader_charges": {"Mo256": 2.02, "O153": -1.31, "O164": -1.32, "O177": -1.33, "O145": -1.38, "O149": -1.39, "O175": -1.39}, "their_changes_from_the_clean_stack": {"O153": 0.05, "O164": 0.05, "O177": 0.04, "O145": 0.03, "O149": 0.03, "O175": 0.02}, "spin_on_the_near_atoms_muB": 2.84, "shift_of_the_oxide's_bands_eV_by_distance_from_that_interface": {"4 Å": 0.16, "7 Å": 0.32, "11 Å": 0.37, "15 Å": 0.26, "17 Å": 0.14}}, "r²SCAN": {"oxide_edges_nearest_the_defect_in_the_clean_stack_eV": {"valence": -3.32, "conduction": 1.26}, "those_edges_as_the_layer_of_defects_shifts_them_eV": {"valence": -3.32, "conduction": 1.26}, "peaks_that_it_adds_in_that_gap": [{"eV": -1.45, "state": "filled", "states_on_the_near_atoms": 1.9, "mostly_on": ["Mo256"]}, {"eV": 0.93, "state": "empty", "states_on_the_near_atoms": 2.4, "mostly_on": ["Mo256"]}], "bader_electrons_gained_by_the_electrode": 0.0, "bader_charges": {"Mo256": 2.32, "O153": -1.27, "O177": -1.27, "O164": -1.28, "O175": -1.33, "O149": -1.33, "O145": -1.35}, "their_changes_from_the_clean_stack": {"O153": 0.07, "O177": 0.06, "O164": 0.06, "O175": 0.06, "O149": 0.05, "O145": 0.04}, "spin_on_the_near_atoms_muB": 1.94, "shift_of_the_oxide's_bands_eV_by_distance_from_that_interface": {"4 Å": 0.0, "7 Å": 0.0, "11 Å": 0.0, "15 Å": 0.0, "17 Å": 0.0}}}, "run_times": ["search of the defect's forms with the learned potential PET-MAD (255 atoms): 100 s on 16 vCPUs (Intel Xeon).", "relaxation with r²SCAN (255 atoms): 154 s on 16 vCPUs (AMD EPYC).", "single point with r²SCAN, 4 runs (255 atoms): 282 to 1,204 s each on 32 vCPUs (AMD EPYC).", "relaxation with r²SCAN, 4 runs (255 atoms): 789 to 1,530 s each on 32 vCPUs (AMD EPYC, Intel Xeon).", "relaxations with a learned potential, and not DFT (255 atoms): 6 s on one shared H100.", "single point with r²SCAN (255 atoms): 41 s on one H100.", "single point with HSE06, 3 runs (255 atoms): 217 to 253 s each on one H100.", "relaxation with HSE06 (255 atoms): 40 s on one H200.", "single point with HSE06 (255 atoms): 215 s on one H200.", "relaxation with HSE06, 4 runs (255 atoms): 62 to 100 s each on one H100.", "single point with LAK (255 atoms): 1,455 s on 32 vCPUs (AMD EPYC).", "single point with LAK, 2 runs (255 atoms): 64 to 68 s each on one H100."]}